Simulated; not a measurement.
{"formula": "Rb2Pt3S4", "space_group": "Fmmm", "property": "self-trapping of a carrier as a small polaron", "of": {"carrier": "electron"}, "method": {"name": "r²SCAN+rVV10 supercell at one k-point, searched from several distortions in PBEsol, with the carrier's self-interaction avoided by taking its energy from an orbital of the distorted, neutral cell and its forces from a run with a twentieth of it, and corrected for the cell's size", "program": "VASP 6.6.1, with our DFT code for the permittivities, and pydefect 0.10.1 for the correction", "known_error": "In 34 cases in oxides and halides, of which only three were free holes, it agreed with measurement on whether a carrier traps itself."}, "notes": ["A starting distortion around a single atom was calculated for Pt, and for no other element.", "The values leave out spin–orbit coupling.", "The remaining notes are on the crystal's structure and ground state.", "The gap in r²SCAN+rVV10 is typically 20 to 30% too narrow, by our tests."], "caution": "Some of these results are doubtful; see the notes after them.", "structure": {"cell": {"a": 6.344, "b": 10.894, "c": 12.715}, "sites": [["Rb", "8i", 0, 0, 0.3479], ["Pt", "4a", 0, 0, 0], ["Pt", "8e", 0.25, 0.25, 0], ["S", "16m", 0, 0.1671, 0.1172]], "relaxed_in": "r²SCAN+rVV10", "starting_structure": "a measured one from the Crystallography Open Database"}, "values": {"trapping_energy_eV": 0.0}, "ground_state": {"method": "r²SCAN+rVV10", "program": "our DFT code", "energy_above_hull_meV_per_atom": 16, "magnetic_order": "none"}, "notes_on_the_results": {"notes": ["The supercell has 54 atoms, and its images lie 10.9 Å apart. In that cell, at one mean-value k-point, away from Γ, VASP relaxed three starting distortions with PBEsol, and then with r²SCAN+rVV10 the lowest that stayed localised and the likeliest that didn't. In r²SCAN+rVV10, at that k-point, the undistorted cell's lowest empty orbital is 58% on Pt, 31% on S and 11% on Rb, counting only what lies within spheres about the atoms, which would miss much of it if it is s-like.", "No self-trapped electron was found. Held on a single Pt (one with 4 S neighbours), it costs 0.00 eV more than a free electron at the conduction-band bottom, and is on the verge of spreading out. So the trapping energy is given as 0, though that cost is within this method's error. A large polaron, wider than the cell, isn't ruled out.", "Another form of this crystal is 1 meV per atom lower, so this one may be unstable to a distortion that this supercell can't hold."]}, "run_times": {"this_property": ["Our DFT code, r²SCAN single point, 2 runs (9 atoms): 6 s (45 k-points) and 10 s (180 k-points) on 4 vCPUs (AMD EPYC).", "Our DFT code, r²SCAN single point with band energies, 3 runs (9 atoms, 45 k-points): from 6 s (bands at 15 k-points) to 13 s (bands at 60 k-points) on 4 vCPUs (AMD EPYC), summing to 27 s.", "Our DFT code, r²SCAN DFPT Γ-point phonons, permittivity and Born charges with their ground state (9 atoms, 105 k-points, further k-points of its own for the field's response): 27 s on 16 vCPUs (AMD EPYC).", "pydefect, finite-size charge corrections, 5 runs: 2 to 4 s each on 4 vCPUs (AMD EPYC), summing to 16 s."]}}